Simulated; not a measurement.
{"formula": "Co2NiInC", "space_group": "P4/mmm", "property": "altermagnetism and spin splitting", "method": {"name": "r²SCAN", "program": "The DFT code and BoltzTraP2 26.3.1", "known_error": "Its classing of a given order agreed with a second analysis for all 137 antiferromagnets in our tests, and r²SCAN overstated the largest splitting by 40% in the one metal that we set against photoemission (Yang et al., arXiv:2405.12575)."}, "notes": ["In the calculated order, spins are opposed in all of the Co–Co pairs at 2.70 Å and in none at 3.82 Å. The real crystal's pattern can be another.", "The remaining notes are on the crystal's structure and ground state.", "r²SCAN puts the magnetic metals Cr, Fe and Co too low in energy beside many of their compounds, so one that has been made can seem unstable, most of all where that element is among its competing phases.", "r²SCAN can give a metal moments that are too large, or that the real one lacks, and can choose the wrong order."], "structure": {"cell": {"a": 3.825, "c": 3.849}, "sites": [["Co", "2e", 0, 0.5, 0.5], ["Ni", "1a", 0, 0, 0], ["In", "1c", 0.5, 0.5, 0], ["C", "1b", 0, 0, 0.5]], "relaxed_in": "r²SCAN", "starting_structure": "a calculated one from the Alexandria database"}, "values": {"is_altermagnet": true, "largest_spin_moment_within_a_sphere_μB": 1.11, "wave_type": "d", "mean_splitting_in_the_top_1_eV_of_filled_states_eV": 0.196, "mean_splitting_in_the_bottom_1_eV_of_empty_states_eV": 0.34, "largest_splitting_in_those_filled_states_eV": 1.512, "largest_spin_polarisation_of_a_current_percent": null, "is_clearly_below_other_sorts_of_order": null, "best_other_order_less_best_altermagnet_meV_per_magnetic_atom": 17}, "ground_state": {"method": "r²SCAN", "program": "dft", "energy_above_hull_meV_per_atom": 147, "magnetic_order": "antiferromagnetic"}, "notes_on_the_results": {"notes": ["It is an altermagnet, of d-wave type. No translation or inversion takes one spin's atoms to the other's, but a fourfold rotation does. So the two spins' bands are split, with a sign that changes across two surfaces through Γ. Of the orders that were searched, the best that isn't an altermagnet lies 19 meV per Co higher. That compares the best order of each sort on the structure and k-points of the search's rougher runs, and so leaves out what each gains by relaxing. An order that alternates from cell to cell is no altermagnet. For each of the 5 distinct ways to double the cell, the one that is most like this order was also run, with no atom moved from this order's own relaxed structure. The lowest of those, which alternates across the (111) planes, lies 17 meV per Co higher. The energy that is given for the best other order counts the lowest of the doubled cells too.", "The splittings leave out spin–orbit coupling, and are between each band and the same band of the other spin at its k-point. A mean splitting is over a mesh of 1,009 k-points that is skewed to keep off the planes where symmetry allows no splitting. The largest splitting found in the top 1 eV of the filled states is 1.51 eV, between −0.35 and +1.16 eV from the Fermi level, at a point near k = (0.5, 0, 0.08). Bands are paired in order of energy, which understates a splitting where they cross. By BoltzTraP2, at 300 K and with one relaxation time for both spins, a current is polarised by 4% at most, which is less than the k-mesh resolves. Here k is in the reciprocal axes of the conventional cell."]}, "run_times": {"this_property": ["r²SCAN single point with band energies (5 atoms, 1,458 k-points, bands at 504 k-points, spin-polarised): 12 s on 16 vCPUs (AMD EPYC).", "BoltzTraP2, band interpolation and Boltzmann transport for one spin (5 atoms, 3 bands, 559 irreducible k-points): 3 s on 16 vCPUs (AMD EPYC).", "r²SCAN single point, 7 runs (spin-polarised): from 11 s (5 atoms, 864 k-points) to 1.8 min (10 atoms, 432 k-points) on 4 vCPUs, summing to 4.5 min.", "Together these used 22 vCPU-minutes."]}}